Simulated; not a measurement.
{"formula": "CoInCr4Se8", "space_group": "F-43m", "property": "magnetocrystalline anisotropy and orbital moments", "method": {"name": "r²SCAN with spin–orbit coupling, by second variation with a local stand-in for r²SCAN's exchange–correlation kernel in the spins' response", "program": "dft", "known_error": "We haven't tested its orbital moments against measurements."}, "notes": ["Orbital moments are means over a site's atoms, within atomic spheres, in second variation, and positive where parallel to the atom's spin.", "The finest k-mesh has 125 points, with 167 empty bands and a smearing of 0.1 eV.", "An element's sites are numbered as they come in the structure.", "The remaining notes are on the crystal's structure and ground state.", "Without a U, r²SCAN can turn an insulating sulfide or selenide with moments into a metal, as r²SCAN did GaV₄S₈ in our tests, though most such metals had no gap in HSE06 either.", "r²SCAN can give a metal moments that are too large, or that the real one lacks, and can choose the wrong order."], "structure": {"cell": {"a": 10.653}, "sites": [["Co", "4a", 0, 0, 0], ["In", "4c", 0.25, 0.25, 0.25], ["Cr", "16e", 0.6288, 0.6288, 0.6288], ["Se", "16e", 0.3894, 0.3894, 0.3894], ["Se", "16e", 0.8677, 0.8677, 0.8677]], "relaxed_in": "r²SCAN", "starting_structure": "a calculated one, made by putting other elements into a structure from the Materials Project or the Crystallography Open Database and relaxing it with the learned potential PET-OMat"}, "values": {"anisotropy_constant_MJ_per_m3": null, "spin_magnetisation_T": 0.38, "orbital_moments_μB": {"spins along a": {"Co": 0.111, "Cr": -0.005, "Se1": 0.003, "Se2": 0.003}}}, "ground_state": {"method": "r²SCAN", "program": "dft", "energy_above_hull_meV_per_atom": 6, "magnetic_order": "ferrimagnetic"}, "notes_on_the_results": {"notes": ["In the calculated order, spins are parallel out to 3.88 Å, and opposed in all of the Co–Cr pairs at 4.41 Å. The real crystal's pattern can be another.", "Spin–orbit coupling is added to the collinear state by second variation. In r²SCAN the spin moments within atomic spheres are Co −2.28, Cr 3.02, Se1 −0.09, Se2 −0.12 μB.", "The crystal and its order are cubic, so to second order in the coupling no direction is favoured. The fourth-order constant that is left isn't calculated. In a metal it is usually some hundredths of a MJ/m³, but can be much more where an atom has a large orbital moment.", "The remaining notes are on the crystal's structure and ground state.", "The ground state's Fermi level lies about 0.6 eV above a gap of about 0.3 eV, with 1 electron between them for every 14 atoms."]}, "run_times": {"this_property": ["r²SCAN single point with force-theorem magnetic anisotropy (14 atoms, 5×5×5 k-mesh, spin-polarised): 2.1 min on 4 vCPUs (AMD EPYC)."]}}